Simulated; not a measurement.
{"formula": "Sr2PdSn6", "space_group": "Amm2", "property": "optical response and colour of a metal", "method": {"name": "r²SCAN", "program": "dft", "known_error": "In our tests on 21 metals, its reflectance near 633 nm missed the measured one by 4 percentage points in the median, but by 19 to 28 in copper, TiN and AuAl₂, and in an earlier test by 38 in VN."}, "notes": ["The spectrum is that of independent particles, without local fields or spin–orbit coupling. The free electrons' damping isn't calculated, but taken as 0.1 eV. The transitions between bands are smeared by 0.1 eV, and their lifetimes, which would smooth peaks and dips, are left out.", "A reflectance is a flat surface's at normal incidence, and the colour is that of its mirror reflection in daylight. They and ε are means over polarisations. The film is free-standing and has that mean ε, and the sunlight is AM1.5G. The sphere is far smaller than the wavelength, and a value for a range is a mean over photon energy.", "The lowest plasmon is taken as the first energy at which ε₁ rises through zero with an ε₂ under 2, or under 5 if that zero is sharp. The strongest peak of energy loss can lie far higher. Over 8 eV ε₁ often grazes zero, so the plasmon can be many eV wide, and another zero could have counted. Its energy hasn't been tested against measurement.", "The remaining notes are on the crystal's structure and ground state.", "r²SCAN puts grey tin, the reference for Sn, about 0.1 eV per atom too far below white tin, the metal (against the real difference in Mehl et al., arXiv:2010.07168). So a metal's formation energy can be about 0.1 eV too high for each Sn atom, as our fit to measured intermetallics also finds, with a wide scatter. That changes its energy above the hull only where elemental Sn is a competing phase."], "values": {"unscreened_plasma_energy_of_free_electrons_eV": 4.56, "least_unscreened_plasma_energy_over_polarisations_eV": 1.76, "polarisation_of_plasmon_and_onset": "along a", "lowest_plasmon_eV": 12.38, "interband_onset_eV": null, "reflectance_percent": {"450 nm": 51, "550 nm": 56, "633 nm": 59, "650 nm": 60}, "permittivity_at_633_nm": {"ε1": -2.3, "ε2": 16}, "interband_ε2": {"0.5 eV": 39, "0.75 eV": 30, "1 eV": 32, "1.25 eV": 23, "1.5 eV": 16, "2 eV": 15, "3 eV": 12, "5 eV": 7.1}, "plasmonic_quality_−ε1/ε2_at_633_nm": 0.15, "colour_CIELAB": {"L*": 80, "a*": 0, "b*": 5, "C*": 5}, "sunlight_absorbed_by_an_opaque_piece_percent": 38, "daylight_through_a_10_nm_film_percent": 30, "width_of_hyperbolic_range_eV": 0.0, "absorption_of_a_small_sphere_in_water_um2_per_um3": {"400 to 700 nm": 22, "700 to 1350 nm": 4.5}, "mean_interband_ε2_from_800_to_2500_nm": 27}, "structure": {"cell": {"a": 4.566, "b": 4.495, "c": 25.368}, "sites": [["Sr", "2a", 0, 0, 0], ["Sr", "2a", 0, 0, 0.3319], ["Pd", "2b", 0.5, 0, 0.5538], ["Sn", "2a", 0, 0, 0.6107], ["Sn", "2a", 0, 0, 0.7238], ["Sn", "2b", 0.5, 0, 0.1119], ["Sn", "2b", 0.5, 0, 0.2252], ["Sn", "2b", 0.5, 0, 0.4491], ["Sn", "2b", 0.5, 0, 0.8808]], "relaxed_in": "r²SCAN", "starting_structure": "a calculated one from the Alexandria database"}, "ground_state": {"method": "r²SCAN", "program": "dft", "energy_above_hull_meV_per_atom": 45, "magnetic_order": "none"}, "notes_on_the_results": {"notes": ["The free electrons' plasma energy is 4.56 eV (5.6 along a, 5.2 along b and 1.8 along c). The plasmon is given for light polarised along a, where the crystal conducts best. That polarisation's ε₁ first rises through zero at 3.60 eV, but with an ε₂ of 5.5 that is too damped to count as a plasmon. The lowest zero that is sharp, or has little loss, is the plasmon at 12.38 eV.", "For light polarised along a, the ε₂ of the transitions between bands is already over 1 at 0.3 eV, the lowest energy that is looked at, so no onset is given. A clear window, in which it stays under 1 just above the plasmon, is looked for only where the plasmon lies under 5 eV.", "At 633 nm, by axis, ε is −9.7 + 9.4i along a, −7.3 + 17i along b and 10 + 21i along c. Depending on the polarisation, it reflects 68% along a, 61% along b and 49% along c, a contrast of 19 points.", "The absorption of a small sphere of it in water has no strong, clear peak between 0.5 and 5 eV, but rises to 73 μm² per μm³ by 5 eV. The sphere's plasmon needs ε₁ near −3.5 and a small ε₂.", "From 0.38 eV to 3.07 eV, ε₁ is negative for one polarisation and positive for another, and that is the widest of several such stretches. But to count as hyperbolic it has to be larger in size than ε₂ in both, and no such range is 0.05 eV wide. Within that stretch it comes nearest at 0.78 eV, where ε is −37 + 37i along a, −42 + 47i along b and 17 + 18i along c."]}, "run_times": {"this_property": ["r²SCAN single point with independent-particle optics (9 atoms, 240 k-points, 149 bands, k·p interpolation between the k-points): 5.8 min on 4 vCPUs (Intel Xeon)."]}}